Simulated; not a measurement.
{"formula": "CdZn2Te3", "space_group": "Cc", "property": "point defect", "of": {"defect": "interstitial H"}, "method": {"name": "DD-RSH-CAM supercell at one k-point, with the atoms held where r²SCAN+rVV10 left them after a search in PBEsol, and corrected for its size", "program": "VASP 6.6.1, with our DFT code for the band gap and the permittivities, and pydefect 0.10.1 for the correction", "known_error": "Hydrogen's levels were 0.13 eV from measured ones on average in eight semiconductors."}, "notes": ["Charges from +1 to −1 were calculated, in a supercell of 48 atoms whose images lie 11.6 Å apart. There, at one mean-value k-point, away from Γ, VASP relaxed ten defect structures with PBEsol, and then, with r²SCAN+rVV10, the best at each charge that the defect held. A relaxation stops, often at its first step in the second functional, once it is predicted to gain under 4 meV more in the first or 8 meV in the second, and that gain is counted. One that runs out of steps may have up to 50 meV left. The size correction (after Kumagai and Oba) uses a static permittivity of 10.4 to 10.5 by axis.", "VASP then ran DD-RSH-CAM on four of the defect's structures and on the perfect cell, with the atoms held. Those are the states that were stable in r²SCAN or might become so, and the hybrid hasn't tested any other charge. The valence-band top is the perfect cell's highest level, moved by r²SCAN's step from its k-point to the true top, and the gap of 2.5 eV is DD-RSH-CAM's by our DFT code. These values leave out spin–orbit coupling, which narrows the ground state's gap by 0.27 eV. DD-RSH-CAM's share of exact exchange falls from 100% at short range to 13% at long range, which is the inverse of the crystal's electronic permittivity, and is half way between at 0.4 Å.", "Only its likeliest places were calculated, so a lower one may have been missed. Only the nearest neighbours are listed, so longer bonds may be left out.", "The remaining notes are on the crystal's structure and ground state.", "The gap in r²SCAN+rVV10 is typically 20 to 30% too narrow, by our tests.", "With spin–orbit coupling a gap in r²SCAN+rVV10 is usually too narrow, so it needn't be nearer the real one than the gap without."], "values": {"host_band_gap_eV": 2.45, "stable_charges": [1, -1], "transition_levels": [{"charges": "+1/-1", "above_valence_band_eV": 1.32, "below_conduction_band_eV": 1.13}]}, "structure": {"cell": {"a": 7.614, "b": 13.23, "c": 7.596, "beta": 109.18}, "sites": [["Cd", "4a", 0, 0.086, 0], ["Zn", "4a", 0.0006, 0.4169, 0.0019], ["Zn", "4a", 0.0008, 0.2542, 0.5026], ["Te", "4a", 0.1092, 0.4183, 0.3699], ["Te", "4a", 0.133, 0.2598, 0.8716], ["Te", "4a", 0.1357, 0.0927, 0.3904]], "relaxed_in": "r²SCAN+rVV10", "starting_structure": "a calculated one from the Alexandria database"}, "ground_state": {"method": "r²SCAN+rVV10", "program": "our DFT code", "energy_above_hull_meV_per_atom": 5, "magnetic_order": "none"}, "notes_on_the_results": {"notes": ["As the Fermi level rises through the gap, the defect's charge goes from +1 to −1. (+1/−1) lies 1.32 eV above the valence-band top and 1.13 eV below the conduction-band bottom. It takes more than one electron at once (negative U), and there the charge 0 lies 0.59 eV higher.", "Counting from the valence-band top, the study from r²SCAN+rVV10's energies, in HSE06's gap of 2.0 eV, has (+1/−1) at 1.03 eV. That puts (+1/−1) 0.98 eV below HSE06's conduction-band bottom.", "At a charge of +1, it has 1 Te at 1.71 Å and 1 Zn at 1.96 Å. At a charge of −1, it has 1 Zn at 1.58 Å, and one Zn atom has moved 1.2 Å towards it."]}, "run_times": {"this_property": ["Our DFT code, r²SCAN DFPT permittivity and Born charges with their ground state (12 atoms, 36 k-points, 135-point k-mesh for the density and further k-points of its own for the field's response): 4.3 min on 16 vCPUs (AMD EPYC).", "Our DFT code, RPA@r²SCAN dielectric matrix at one q-point with its ground state (12 atoms, 1 k-point, 1,507 empty bands, 150 eV screening cutoff): 30 s on 16 vCPUs (AMD EPYC).", "Our DFT code, DD-RSH-CAM single point (12 atoms, 3×3×3 k-mesh): 2.1 min on 16 vCPUs (AMD EPYC).", "Our DFT code, r²SCAN single point, 2 runs (12 atoms): 14 s (3×3×3 k-mesh) and 1.9 min (5×5×5 k-mesh) on 4 vCPUs.", "Our DFT code, r²SCAN single point with band energies (12 atoms, 3×3×3 k-mesh, bands at 72 k-points): 14 s on 16 vCPUs (AMD EPYC).", "Our DFT code, r²SCAN single point with band energies (12 atoms, 3×3×3 k-mesh, bands at 5 k-points): 17 s on 4 vCPUs (Intel Xeon Platinum 8488C).", "Our DFT code, HSE06 single point (12 atoms, 3×3×3 k-mesh): 80 s on 16 vCPUs (Intel Xeon).", "Our DFT code, r²SCAN single point with band energies (12 atoms, 4×4×4 k-mesh, bands at 4 k-points): 27 s on 4 vCPUs (Intel Xeon Platinum 8488C).", "Our DFT code, r²SCAN DFPT Γ-point phonons, permittivity and Born charges with their ground state (12 atoms, 36 k-points, 135-point k-mesh for the density and further k-points of its own for the field's response): 2.5 min on 16 vCPUs (AMD EPYC).", "pydefect, finite-size charge corrections, 18 runs: 2 to 3 s each on 4 vCPUs (AMD EPYC), summing to 38 s.", "Its runs, timed or not, include those on the perfect crystal, and the semilocal search for the defect's structures."]}}